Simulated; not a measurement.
{"formula": "CuAlSnSe4", "space_group": "Imma", "property": "effective masses", "method": {"name": "r²SCAN without spin–orbit coupling or phonons, as the bare bands' conductivity masses, averaged over each edge's carriers at 300 K", "program": "The DFT code and BoltzTraP2 26.3.1"}, "notes": ["A carrier's mass is the harmonic mean over directions.", "The distance to the next band is the least at one k-point, among the states within 0.1 eV of the edge.", "A density-of-states mass gives the effective density of states at 300 K, and can lie under the conductivity mass where a band isn't parabolic.", "Spin–orbit coupling on its heavy atoms can change the masses markedly.", "Coordinates of k are in the reciprocal axes of the conventional cell.", "The remaining notes are on the crystal's structure and ground state.", "r²SCAN puts Cu's and Ag's filled d levels too high, so such a compound's gap is typically 0.6 to 1.1 eV too narrow, and can close."], "caution": "Some of these results are doubtful; see the notes after them.", "values": {"electron_mass_mₑ": 0.23, "electron_masses_by_direction_mₑ": {"along a": 0.18, "along c": 0.2, "along b": 0.37}, "electron_density_of_states_mass_mₑ": 0.2, "effective_density_of_conduction_states_at_300_K_per_cm3": 2.2e+18, "conduction_bottom_at": "Γ", "distance_to_the_next_conduction_band_eV": 0.04, "hole_mass_mₑ": 0.67, "hole_masses_by_direction_mₑ": {"along c": 0.59, "along a": 0.67, "along b": 0.76}, "hole_density_of_states_mass_mₑ": 4.2, "effective_density_of_valence_states_at_300_K_per_cm3": 2.2e+20, "valence_top_at": "near k = (0.24, 0.19, 0.42)", "distance_to_the_next_valence_band_eV": 0.01}, "structure": {"cell": {"a": 7.561, "b": 7.682, "c": 10.759}, "sites": [["Cu", "4e", 0, 0.25, 0.6335], ["Al", "4c", 0.25, 0.25, 0.25], ["Sn", "4a", 0, 0, 0], ["Se", "8h", 0, 0.0202, 0.2498], ["Se", "8i", 0.2485, 0.25, 0.4907]], "relaxed_in": "r²SCAN", "starting_structure": "a calculated one from the Alexandria database"}, "ground_state": {"method": "r²SCAN", "program": "dft", "energy_above_hull_meV_per_atom": 17, "magnetic_order": "none"}, "notes_on_the_results": {"notes": ["The gap of these bands, 0.31 eV, is well under HSE06's with spin–orbit coupling, 0.67, so a light band's mass is probably too light.", "The remaining notes are on the crystal's structure and ground state.", "Another structure of this formula, one from the Materials Project in space group I-4, lies 12 meV per atom below the crystal."], "on_the_method": {"known_error": "These bands' gap is far from HSE06's, which our tests don't cover, and a light band's mass can then be off by a factor of two or more."}}, "run_times": {"this_property": ["r²SCAN single point with band energies (14 atoms, 4×4×4 k-mesh, bands at 38 k-points): 29 s on 4 vCPUs (Intel Xeon).", "r²SCAN single point with band energies, 5 runs (14 atoms, 4×4×4 k-mesh): from 10 s (bands at 264 k-points) to 29 s (bands at 245 k-points) on 16 vCPUs, summing to 1.7 min.", "BoltzTraP2, band interpolation and Boltzmann transport (14 atoms, 6 bands, 753 irreducible k-points): 23 s on 4 vCPUs (AMD EPYC).", "Together these used 31 vCPU-minutes."]}}